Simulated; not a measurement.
{"formula": "UB4", "space_group": "P4/mbm", "property": "relaxed structure and ground state", "method": {"name": "AM05", "program": "VASP 6.6.1", "in_general": "The crystal is relaxed with density functional theory in VASP, a plane-wave PAW code, using AM05, a GGA functional, with spin. DFT starts from a learned potential's guess (PET-MAD or PET-OMat) where that lies near the starting structure, and from the starting structure too where the guess goes far. A few collinear magnetic orders are tried wherever a moment survives, and the relaxation keeps the starting symmetry unless such an order lowers it. All this is at 0 K, for perfectly ordered crystals, without zero-point energy, spin–orbit coupling, a Hubbard U or long-range dispersion forces. VASP gives the energies, forces and stresses, and our own optimiser moves the atoms and the cell, with the stress corrected for the finite cutoff.", "caveats": ["Spin–orbit coupling, which is left out, splits the 5f bands of uranium, and DFT can miss strong correlation in them, so the real states at the Fermi level may be quite different."]}, "notes": ["Uranium has no stable isotope, so this crystal is radioactive."], "values": {"volume_Å3_per_atom": 9.47, "density_g_per_cm3": 9.86, "formation_energy_eV_per_atom": -0.503, "band_gap_eV": 0.0, "magnetic_order": "none"}, "structure": {"cell": {"a": 6.966, "c": 3.904}, "sites": [["U", "4g", 0.1906, 0.6906, 0], ["B", "4e", 0, 0, 0.2003], ["B", "4h", 0.4134, 0.9134, 0.5], ["B", "8j", 0.0389, 0.1794, 0.5]], "relaxed_in": "AM05", "starting_structure": "a measured one from the Crystallography Open Database", "before_relaxation": {"space_group": "P4/mbm", "cell": {"a": 7.08, "c": 3.978}, "sites": [["U", "4g", 0.19, 0.69, 0], ["B", "4e", 0, 0, 0.213], ["B", "4h", 0.414, 0.914, 0.5], ["B", "8j", 0.042, 0.174, 0.5]]}}, "measured": ["Measured at an unlisted temperature: a = 7.080 Å and c = 3.978 Å (Blum and Bertaut, Acta Crystallographica, 1954; COD 1008113). The relaxed volume is 5.0% smaller. In the measured cell, the relaxed fractional coordinates put every atom within 0.06 Å of its measured place."], "notes_on_the_results": {"notes": ["Relaxed UB₄: space group P4/mbm, 20 atoms in the primitive cell, 9.47 Å³ per atom, 9.86 g/cm³", "Neighbours: U has 18 B at 2.65 to 2.94 Å and 5 U (4 at 3.58 and 1 at 3.75 Å). B1 has 5 B (1 at 1.56 and 4 at 1.73 Å) and 4 U at 2.65 Å. B2 has 3 B (2 at 1.66 and 1 at 1.71 Å) and 6 U (4 at 2.84 and 2 at 2.94 Å). B3 has 5 B (1 at 1.66, 2 at 1.73 and 2 at 1.81 Å) and 4 U (2 at 2.68 and 2 at 2.71 Å).", "Formation energy: −0.503 eV per atom, from α-U (space group Cmcm) and α-rhombohedral B (space group R-3m).", "Magnetism: no moments survive from a start with parallel spins.", "Band gap (AM05): none, so it is a metal. The density of states at the Fermi level, averaged over about 0.1 eV, is 0.67 per eV per atom. Spin–orbit coupling, which is left out, splits the 5f bands of uranium, and DFT can miss strong correlation in them, so the real states at the Fermi level may be quite different."]}, "run_times": {"this_calculation": ["VASP, AM05 single point, 2 runs (20 atoms): 23 s (24 k-points, spin-polarised, light settings) and 1.8 min (224 k-points) on 32 vCPUs (AMD EPYC).", "The learned potential PET-OMat, finite-difference Hessian to precondition DFT's relaxation (20 atoms): 9 s on 4 vCPUs (Intel Xeon).", "VASP, AM05 relaxation (20 atoms, 108 k-points, 4 steps): 98 s on 32 vCPUs (AMD EPYC).", "VASP, AM05 single point with band energies (20 atoms, 224 k-points, bands at 74 k-points): 2.0 min on 32 vCPUs (Intel Xeon).", "Together these used 3.1 vCPU-hours."]}}